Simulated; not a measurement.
{"formula": "BeZnGe2As4", "space_group": "I-4", "property": "point defect", "of": {"defect": "Zn on Be's site"}, "method": {"name": "DD-RSH-CAM supercell at one k-point, with the atoms held where r²SCAN left them after a search in PBEsol, and corrected for its size", "program": "VASP 6.6.1, with our DFT code for the band gap and the permittivities, and pydefect 0.10.1 for the correction"}, "notes": ["Charges from +2 to −2 were calculated, in a supercell of 48 atoms whose images lie 10.3 Å apart. There, at one mean-value k-point, away from Γ, VASP relaxed 15 defect structures with PBEsol, and then, with r²SCAN, the best at each charge that the defect held. A relaxation stops, often at its first step in the second functional, once it is predicted to gain under 4 meV more in the first or 8 meV in the second, and that gain is counted. One that runs out of steps may have up to 50 meV left. The size correction (after Kumagai and Oba) uses a static permittivity of 13.4 to 13.7 by axis.", "An electron that might trap itself beside it wasn't sought. Only the nearest neighbours are listed, so longer bonds may be left out."], "values": {"host_band_gap_eV": 1.34, "stable_charges": [0], "transition_levels": []}, "structure": {"cell": {"a": 5.53, "c": 11.049}, "sites": [["Be", "2a", 0, 0, 0], ["Zn", "2c", 0, 0.5, 0.25], ["Ge", "2b", 0, 0, 0.5], ["Ge", "2d", 0, 0.5, 0.75], ["As", "8g", 0.2363, 0.2369, 0.12]], "relaxed_in": "r²SCAN", "starting_structure": "a calculated one from the Open Quantum Materials Database"}, "ground_state": {"method": "r²SCAN", "program": "our DFT code", "energy_above_hull_meV_per_atom": 9, "magnetic_order": "none"}, "notes_on_the_results": {"notes": ["VASP then ran DD-RSH-CAM on one of the defect's structures and on the perfect cell, with the atoms held. Those are the states that were stable in r²SCAN or might become so, and the hybrid hasn't tested any other charge. The valence-band top is the perfect cell's highest level, moved by r²SCAN's step from its k-point to the true top, and the gap of 1.3 eV is DD-RSH-CAM's by our DFT code. DD-RSH-CAM's share of exact exchange falls from 100% at short range to 8% at long range, which is the inverse of the crystal's electronic permittivity, and is half way between at 0.4 Å.", "The defect is neutral at every Fermi level, with no level found in the gap. No positive state was found to be stable in the gap. No negative state was found to be stable in the gap.", "Counting from the valence-band top, the study from r²SCAN's energies, in HSE06's gap of 1.3 eV, has no level in the gap.", "At a charge of 0, it has 4 As at 2.43 Å, where Be had 4 As at 2.28 Å.", "The remaining notes are on the crystal's structure and ground state.", "At its size, the gap in r²SCAN is typically 20 to 40% too narrow, by our tests, and can be under half the real one."], "on_the_method": {"known_error": "This sort of defect wasn't checked systematically, but donors' levels deeper than 0.1 eV were 0.4 eV from measured ones on average, and anion vacancies' 0.2 eV."}}, "run_times": {"this_property": ["Our DFT code, r²SCAN DFPT permittivity and Born charges with their ground state (8 atoms, 128 k-points, 432-point k-mesh for the density and further k-points of its own for the field's response): 1.9 min on 16 vCPUs (AMD EPYC).", "Our DFT code, RPA@r²SCAN dielectric matrix at one q-point with its ground state (8 atoms, 4 k-points, 705 empty bands, 150 eV screening cutoff): 12 s on 16 vCPUs (AMD EPYC).", "Our DFT code, DD-RSH-CAM single point (8 atoms, 5×5×5 k-mesh): 61 s on 16 vCPUs (AMD EPYC).", "Our DFT code, DD-RSH-CAM's screened stand-in single point with band energies (8 atoms, 5×5×5 k-mesh, bands at 3 k-points): 1.7 min on 16 vCPUs (AMD EPYC).", "Our DFT code, r²SCAN single point (8 atoms, 4×4×4 k-mesh): 8 s on 4 vCPUs (AMD EPYC).", "Our DFT code, HSE06 single point with band energies (8 atoms, 5×5×5 k-mesh, bands at 3 k-points): 98 s on 16 vCPUs (AMD EPYC).", "Our DFT code, r²SCAN single point with band energies (8 atoms, 128 k-points, bands at 4 k-points): 11 s on 4 vCPUs (AMD EPYC).", "Our DFT code, r²SCAN DFPT Γ-point phonons, permittivity and Born charges with their ground state (8 atoms, 128 k-points, 432-point k-mesh for the density and further k-points of its own for the field's response): 2.1 min on 16 vCPUs (AMD EPYC).", "pydefect, finite-size charge corrections, 12 runs: 2 to 3 s each on 4 vCPUs (AMD EPYC), summing to 28 s.", "Its runs, timed or not, include those on the perfect crystal, and the semilocal search for the defect's structures."]}}